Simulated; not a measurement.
{"formula": "C5H9BCl3CuNO3", "space_group": "Cc", "property": "electric field gradients and quadrupole couplings", "method": {"name": "r²SCAN+rVV10", "program": "dft", "known_error": "In our tests on 74 crystals, none a known magnet or with a U, 83 quadrupole couplings lay typically 10% from the measured ones, but small ones can be far off, and in four salts with nearly degenerate d orbitals Fe's Mössbauer splittings were mostly 1.6 to 3 times too large."}, "notes": ["The gradients are for atoms at rest. Vzz is the tensor's principal value of largest size. A coupling is the size of eQVzz/h, for the isotope's tabulated quadrupole moment Q (Stone, IAEA, INDC(NDS)-0833, 2021). A site's number counts its element's sites in the structure's order.", "The gradients are those of the magnetic state, whose order, uneven filling of the orbitals or slight distortion can give a site a gradient or an asymmetry that the structure's symmetry forbids. Where it makes a site's atoms differ, the largest is given. An NQR line leaves out the hyperfine field of that order, which would split it.", "Our tests had no ²H, and no ¹⁴N in a molecule. Where water or a CH₃, NH₃ or NH₄ group turns, a measured coupling is an average, and can be far smaller.", "The remaining notes are on the crystal's structure and ground state.", "r²SCAN binds monovalent Cu in oxides too weakly against divalent Cu and the metal, by about 0.1 eV for each Cu atom in our test against measurement. So it makes Cu₂O unstable against CuO and Cu, though the real one is stable. r²SCAN binds monovalent Cu in halides too weakly against divalent Cu and the metal, by 0.3 to 0.5 eV for each Cu atom in our tests against measurement. So it makes the real CuCl, CuBr and CuI unstable, and halides with less Cu too stable.", "Without a U, the gap in r²SCAN+rVV10 of a compound with moments on an open d shell can be several times too narrow.", "r²SCAN+rVV10 can choose the wrong magnetic order, or give one to a crystal that really has none."], "structure": {"cell": {"a": 13.728, "b": 3.734, "c": 19.885, "beta": 97.37}, "sites": [["N", "4a", -0.0014, 0.0686, 0.0009], ["H", "4a", 0.0275, 0.4242, 0.2314], ["H", "4a", 0.04, 0.1109, 0.0471], ["H", "4a", 0.116, 0.1784, 0.4662], ["H", "4a", 0.1584, 0.3911, 0.8141], ["H", "4a", 0.2739, 0.2725, 0.4227], ["H", "4a", 0.3491, 0.4488, 0.8284], ["H", "4a", 0.3782, 0.1962, 0.536], ["H", "4a", 0.3959, 0.355, 0.7092], ["H", "4a", 0.3945, 0.3642, 0.1504], ["Cu", "4a", 0.2162, 0.4235, 0.6508], ["B", "4a", 0.0409, 0.3326, 0.3314], ["C", "4a", 0.0407, 0.0948, 0.4521], ["C", "4a", 0.3494, 0.3617, 0.4302], ["C", "4a", 0.3921, 0.4801, 0.8778], ["C", "4a", 0.405, 0.319, 0.4925], ["C", "4a", 0.4891, 0.3548, 0.8883], ["O", "4a", 0.1287, 0.4918, 0.3507], ["O", "4a", 0.3614, 0.4257, 0.665], ["O", "4a", 0.4924, 0.1746, 0.7673], ["Cl", "4a", 0.0498, 0.4215, 0.6322], ["Cl", "4a", 0.2216, 0.0547, 0.7425], ["Cl", "4a", 0.2281, 0.1977, 0.0626]], "relaxed_in": "r²SCAN+rVV10", "starting_structure": "a measured one from the Crystallography Open Database"}, "values": {"sites": {"N": {"Vzz_1e21_V_per_m2": 1.56, "asymmetry": 0.15, "isotope": "14N", "quadrupole_coupling_size_MHz": 0.772, "highest_NQR_line_MHz": 0.608}, "H1": {"Vzz_1e21_V_per_m2": 3.46, "asymmetry": 0.08, "isotope": "2H", "quadrupole_coupling_size_MHz": 0.239, "highest_NQR_line_MHz": 0.184}, "H2": {"Vzz_1e21_V_per_m2": 2.93, "asymmetry": 0.13, "isotope": "2H", "quadrupole_coupling_size_MHz": 0.202, "highest_NQR_line_MHz": 0.158}, "H3": {"Vzz_1e21_V_per_m2": 2.77, "asymmetry": 0.07, "isotope": "2H", "quadrupole_coupling_size_MHz": 0.191, "highest_NQR_line_MHz": 0.147}, "H4": {"Vzz_1e21_V_per_m2": 3.53, "asymmetry": 0.07, "isotope": "2H", "quadrupole_coupling_size_MHz": 0.244, "highest_NQR_line_MHz": 0.187}, "H5": {"Vzz_1e21_V_per_m2": 2.84, "asymmetry": 0.05, "isotope": "2H", "quadrupole_coupling_size_MHz": 0.196, "highest_NQR_line_MHz": 0.15}, "H6": {"Vzz_1e21_V_per_m2": 2.71, "asymmetry": 0.04, "isotope": "2H", "quadrupole_coupling_size_MHz": 0.188, "highest_NQR_line_MHz": 0.143}, "H7": {"Vzz_1e21_V_per_m2": 2.69, "asymmetry": 0.07, "isotope": "2H", "quadrupole_coupling_size_MHz": 0.186, "highest_NQR_line_MHz": 0.142}, "H8": {"Vzz_1e21_V_per_m2": 3.41, "asymmetry": 0.12, "isotope": "2H", "quadrupole_coupling_size_MHz": 0.236, "highest_NQR_line_MHz": 0.184}, "H9": {"Vzz_1e21_V_per_m2": 4.02, "asymmetry": 0.11, "isotope": "2H", "quadrupole_coupling_size_MHz": 0.278, "highest_NQR_line_MHz": 0.216}, "Cu": {"Vzz_1e21_V_per_m2": -13.3, "asymmetry": 0.04, "Vzz_axis": "at 88° to its shortest bond (to O)", "isotope": "63Cu", "quadrupole_coupling_size_MHz": 71.0, "highest_NQR_line_MHz": 35.5}, "B": {"Vzz_1e21_V_per_m2": 2.96, "asymmetry": 0.3, "isotope": "11B", "quadrupole_coupling_size_MHz": 2.9, "highest_NQR_line_MHz": 1.47}, "C1": {"Vzz_1e21_V_per_m2": -3.7, "asymmetry": 0.79}, "C2": {"Vzz_1e21_V_per_m2": 3.29, "asymmetry": 0.18}, "C3": {"Vzz_1e21_V_per_m2": 4.67, "asymmetry": 0.1}, "C4": {"Vzz_1e21_V_per_m2": -3.7, "asymmetry": 0.79}, "C5": {"Vzz_1e21_V_per_m2": 3.7, "asymmetry": 0.58}, "O1": {"Vzz_1e21_V_per_m2": 10.7, "asymmetry": 0.13, "isotope": "17O", "quadrupole_coupling_size_MHz": 6.65, "highest_NQR_line_MHz": 1.99}, "O2": {"Vzz_1e21_V_per_m2": -14.5, "asymmetry": 0.6, "isotope": "17O", "quadrupole_coupling_size_MHz": 8.96, "highest_NQR_line_MHz": 2.53}, "O3": {"Vzz_1e21_V_per_m2": 10.3, "asymmetry": 0.3, "isotope": "17O", "quadrupole_coupling_size_MHz": 6.38, "highest_NQR_line_MHz": 1.88}, "Cl1": {"Vzz_1e21_V_per_m2": 12.5, "asymmetry": 0.34, "isotope": "35Cl", "quadrupole_coupling_size_MHz": 24.7, "highest_NQR_line_MHz": 12.6}, "Cl2": {"Vzz_1e21_V_per_m2": 11.0, "asymmetry": 0.61, "isotope": "35Cl", "quadrupole_coupling_size_MHz": 21.7, "highest_NQR_line_MHz": 11.5}, "Cl3": {"Vzz_1e21_V_per_m2": 11.6, "asymmetry": 0.21, "isotope": "35Cl", "quadrupole_coupling_size_MHz": 22.8, "highest_NQR_line_MHz": 11.5}}}, "ground_state": {"method": "r²SCAN+rVV10", "program": "dft", "energy_above_hull_meV_per_atom": 155, "magnetic_order": "antiferromagnetic"}, "notes_on_the_results": {"notes": ["Among the atoms of Cu, Vzz lies along 2 different directions.", "By Löwdin's projections, Cu's d orbitals hold 9.37 electrons, and dxy + dx²−y² − (dxz + dyz)/2 − dz² is −0.57, with z along the axis of Vzz. These counts move charge from anions to cations, so they compare only between sites with like neighbours, and to about 0.03 electron. A positive imbalance makes Vzz more positive, but uneven p orbitals, which aren't counted, often outweigh it."]}, "run_times": {"this_property": ["r²SCAN+rVV10 single point with electric field gradients (92 atoms, 45 k-points, spin-polarised): 3.3 min on 16 vCPUs (Intel Xeon).", "r²SCAN+rVV10 single point (92 atoms, 45 k-points, spin-polarised): 4.6 min on 16 vCPUs (Intel Xeon).", "Together these used 2.1 vCPU-hours."]}}